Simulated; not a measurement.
{"formula": "Rb2BiNpS4", "space_group": "P2/m", "property": "refractive index and optical absorption", "method": {"name": "r²SCAN+rVV10 by independent particles, moved to HSE06's gap, without excitons, local fields, phonons or spin–orbit coupling", "program": "dft", "known_error": "In our test on PbTe, whose gap spin–orbit coupling nearly closes, this method falsely made it a solar cell of 28% efficiency."}, "notes": ["In a magnet one shift for all transitions is crude, and those within an ion's own shell, which colour many such crystals, are missing. With Bi and Np, spin–orbit coupling could lower the edge by anything from almost nothing to about 1.2 eV, and no value from this spectrum is corrected for that. If p, d or f levels of Bi and Np form a band edge, spin–orbit coupling mixes them, which can brighten a weak or forbidden transition, though not one that parity forbids, and can shrink the spread between polarisations. r²SCAN+rVV10 misplaces the f levels of Np, so the transitions from or to them are unreliable.", "Spin–orbit coupling, which is left out, splits a partly filled f shell, and may change the gap and this spectrum markedly.", "The onsets share the error of HSE06's gap. We have no test on such magnets, and in our tests on four magnetic dioxides of actinides HSE06 missed the measured gap by 0.3 eV on average.", "The remaining notes are on the crystal's structure and ground state.", "A partly filled 5f shell has several states in r²SCAN, and a calculation can end in one that is up to 0.1 eV per atom above the lowest, with another gap and another ranking of the magnetic orders.", "The ground state's moments on neptunium are the spins alone, without the orbital moments that spin–orbit coupling brings. The real moments on neptunium, and their order, may be quite different, or they may vanish.", "r²SCAN puts the filled 5f levels of neptunium too high and the empty ones too low, so the real gap may be much wider than r²SCAN's.", "The ground state's two gaps alone don't show whether spin–orbit coupling has inverted the bands.", "With spin–orbit coupling a gap in r²SCAN+rVV10 is usually too narrow, unless the bands are inverted, so it needn't be nearer the real one than the gap without.", "r²SCAN+rVV10 can choose the wrong magnetic order, or give one to a crystal that really has none."], "caution": "Some of these results are doubtful; see the notes after them.", "structure": {"cell": {"a": 7.211, "b": 4.16, "c": 7.981, "beta": 107.41}, "sites": [["Rb", "1a", 0, 0, 0], ["Rb", "1e", 0.5, 0.5, 0], ["Bi", "1f", 0, 0.5, 0.5], ["Np", "1g", 0.5, 0, 0.5], ["S", "2m", 0.2357, 0, 0.701], ["S", "2n", 0.269, 0.5, 0.3003]], "relaxed_in": "r²SCAN+rVV10", "starting_structure": "a calculated one from the Alexandria database"}, "values": {"refractive_index_at_long_wavelengths": 2.41, "electronic_permittivity": 5.82, "refractive_index_at_589_nm": 2.65, "refractive_index_at_589_nm_by_polarisation": {"perpendicular to the ab plane": 2.44, "along a": 2.64, "along b": 2.84}, "birefringence_at_long_wavelengths": 0.225, "birefringence_at_589_nm": 0.4, "abbe_number": null, "onset_of_direct_absorption_at_1_per_μm_eV": 2.0, "onset_above_band_gap_eV": 0.17, "onset_of_direct_absorption_at_10_per_μm_eV": 4.14, "direct_absorption_at_589_nm_per_μm": 1.2, "efficiency_of_an_ideal_solar_cell_0.5_μm_thick_by_direct_absorption_percent": 19.7}, "ground_state": {"method": "r²SCAN+rVV10", "program": "dft", "energy_above_hull_meV_per_atom": 0, "magnetic_order": "antiferromagnetic"}, "notes_on_the_results": {"notes": ["Spin–orbit coupling takes much of r²SCAN+rVV10's gap, so this spectrum, which lacks it, may be far from the real one.", "Every transition is moved up by 0.92 eV, which makes the least direct gap 1.86 eV, as in HSE06. The band gap in HSE06 is 1.83 eV, and without phonons nothing is absorbed between the two.", "The transition across r²SCAN+rVV10's least direct gap is forbidden or nearly so: its Kane energy 2|p|²/m is under 0.01 eV. The first transition at that point whose mean Kane energy is 1 eV or more lies 2.15 eV higher.", "Some polarisation reaches 1 per μm at 1.97 eV, and at 2.32 eV all of them do, a spread of 0.35 eV. The first polarisation lies along b and the last at 5° from c, 90° apart.", "Up to 9 eV, the mean ε₂, smoothed by 0.1 eV, has peaks of 1.4 at 2.5 eV and 11 at 5.7 eV.", "Light of 589 nm lies above the direct gap, so the index there is the real part of a complex one, which we haven't tested and which can change fast with the wavelength. The mean index doesn't rise from 656 nm to 486, where it is 2.60 and 2.56, so it has no Abbe number.", "Sunlight (AM1.5G) offers 18.8 mA/cm² above the band gap of 1.83 eV, of which a film 500 nm thick on a mirror, with no reflection at its front, absorbs 14.0. With only the radiative loss of a perfect absorber with that gap, a film's efficiency would be 19.7%."]}, "run_times": {"this_property": ["HSE06 single point with band energies, 2 runs (16 atoms, 18 k-points, bands at 6 k-points, spin-polarised): 6.8 to 20 min each on 16 vCPUs.", "PBEsol+U single point, 2 runs (16 atoms, 6 k-points, spin-polarised): 11 s to 2.2 min each on 4 vCPUs (Intel Xeon).", "PBEsol+U search for the lowest filling of the orbitals (16 atoms, 6 k-points, spin-polarised, light settings): 2.4 min on 4 vCPUs (Intel Xeon).", "r²SCAN+rVV10 single point with independent-particle optics, 2 runs (16 atoms, 84 k-points, spin-polarised): 2.3 min (1 k-point for the optics, 50 empty bands) and 16 min (105 empty bands, k·p interpolation between the k-points) on 16 vCPUs (Intel Xeon).", "Together these used 12 vCPU-hours."]}}